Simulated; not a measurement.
{"formula": "LaAu3Sc4O12", "space_group": "Im-3", "property": "relaxed structure and formation energy", "method": {"name": "r²SCAN", "program": "our DFT code", "known_error": "On oxides and halides in our tests, it missed measured formation enthalpies by 0.07 eV per atom and volumes by 1% on average. Its competing phases and elements may have used any of our builds. Put on one zero, their energies agreed within 0.13 meV per atom in nine of ten, but about one magnetic run in fifty ended in another state."}, "notes": ["A learned potential took the relaxation's first steps, and DFT finished it. No distortion of lower symmetry was looked for, except any that an order of spins or orbitals brings, so the crystal may be unstable against one.", "The values with spin–orbit coupling rest on a further run, with no atom moved. All the others leave it out. In our tests on six compounds, our DFT code and VASP differed by 0.01 eV per atom on average in the coupling's effect on the formation energy.", "The hull is built from a list of measured and predicted phases of these elements, in the same method. Most of those were relaxed by a learned potential and then loosely by DFT, which in a few left the potential's cell as it was.", "In our tests the cohesive energies of 22 transition metals missed by 0.4 eV per atom on average, and a compound carries its elements' errors in proportion.", "Our list of phases has no other structure of this formula, so none was compared.", "In our tests on compounds of Rh, Ir, Pd, Pt or Au with oxygen or a halogen, the gap in r²SCAN was typically 30 to 50% narrower than HSE06's, which may itself be too wide."], "values": {"formation_energy_eV_per_atom": -2.504, "energy_above_hull_meV_per_atom": 0, "cohesive_energy_eV_per_atom": 5.72, "band_gap_eV": 2.22, "gap_is_direct": false, "least_direct_gap_eV": 2.37, "density_g_per_cm3": 7.58, "volume_Å3_per_atom": 12.07, "magnetic_order": "none", "formation_energy_with_spin_orbit_eV_per_atom": -2.518, "band_gap_with_spin_orbit_eV": 2.21, "least_direct_gap_with_spin_orbit_eV": 2.37, "dimensions_of_bonding": 3, "is_polar": false, "nearest_neighbours_Å": {"Au–O": 2.03, "Sc–O": 2.11, "La–O": 2.7}, "neighbours": {"La": "12 O at 2.70 Å [LaO₁₂ icosahedron]", "Au": "4 O at 2.03 Å [AuO₄ square, angles 80 to 100°]", "Sc": "6 O at 2.11 Å [ScO₆ octahedron, angles 87 to 93°]", "O": "1 Au at 2.03 Å, 2 Sc at 2.11 Å and 1 La at 2.70 Å"}, "shortest_distances_of_other_pairs_Å": {"La–Sc": 3.4, "Au–Sc": 3.4, "La–Au": 3.92, "Au–Au": 3.92, "Sc–Sc": 3.92}, "lowest_mixture_of_other_formulas": [{"formula": "Sc2O3", "space_group": "Ia-3", "share_of_atoms": 0.417, "formation_energy_eV_per_atom": -3.857, "structure_is_from": "the Materials Project"}, {"formula": "Au3ScO6", "space_group": "C2/m", "share_of_atoms": 0.333, "formation_energy_eV_per_atom": -1.09, "structure_is_by_analogy": true}, {"formula": "LaAuO3", "space_group": "Pbcm", "share_of_atoms": 0.25, "formation_energy_eV_per_atom": -2.09, "structure_is_from": "the Materials Project"}], "energy_above_that_mixture_meV_per_atom": -10}, "structure": {"cell": {"a": 7.845}, "sites": [["La", "2a", 0, 0, 0], ["Au", "6b", 0, 0.5, 0.5], ["Sc", "8c", 0.25, 0.25, 0.25], ["O", "24g", 0, 0.1654, 0.3018]], "relaxed_in": "r²SCAN", "before_relaxation": {"source": "a calculated one from the Alexandria database", "space_group": "Im-3", "cell": {"a": 7.925}, "sites": [["La", "2a", 0, 0, 0], ["Au", "6b", 0, 0.5, 0.5], ["Sc", "8c", 0.25, 0.25, 0.25], ["O", "24g", 0, 0.1656, 0.3]]}}, "notes_on_the_results": {"notes": ["Through its 12 O, La shares faces with 8 Sc, and edges with 6 Au. Through its 4 O, Au shares edges with 2 La, and corners with 8 Sc. Through its 6 O, Sc shares faces with 2 La, and corners with 6 Au and 6 Sc (Sc–O–Sc 137°).", "The formation energy is relative to double hcp La, fcc Au, hcp Sc (ferromagnetic in r²SCAN, unlike the real metal; the moments lower that metal by about 40 meV per Sc atom) and O₂ molecules.", "The relaxed crystal is itself among the listed phases, one from Alexandria.", "No moments survive from a start with parallel spins.", "The band gap is indirect, from a point near k = (0.44, 0, 0) to Γ. The least direct gap lies at a point near k = (0.33, 0, 0). Here k is in the reciprocal axes of the conventional cell."]}, "run_times": {"relaxation_and_ground_state": ["The learned potential PET-MAD, first guess at the structure, which DFT may not use (20 atoms): 14 s on 4 vCPUs (AMD EPYC).", "Our DFT code, r²SCAN single point, 3 runs (20 atoms): from 6 s (3×3×3 k-mesh) to 14 s (6×6×6 k-mesh) on 4 vCPUs (AMD EPYC), summing to 32 s.", "Our DFT code, r²SCAN relaxation (20 atoms, 32 k-points, 5 steps): 19 s on 4 vCPUs (AMD EPYC).", "Our DFT code, r²SCAN single point with band energies, 3 runs (20 atoms, 32 k-points): from 10 s (bands at 19 k-points) to 16 s (bands at 26 k-points) on 4 vCPUs (AMD EPYC), summing to 40 s.", "Our DFT code, r²SCAN+SOC single point with band energies (20 atoms, 3×3×3 k-mesh, bands at 11 k-points): 12 s on 16 vCPUs (AMD EPYC).", "Together these used 10 vCPU-minutes."]}}